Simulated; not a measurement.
{"formula": "Zr3NiRhAuZn3", "space_group": "P-6", "property": "plasma frequency and Fermi velocity", "method": {"name": "r²SCAN", "program": "The DFT code and BoltzTraP2 26.3.1", "known_error": "In our tests on 28 metals, its plasma frequencies missed the measured ones by 13% in the median and were mostly too high, most of all in the magnets Fe and FeSn, at 1.7 and 2.6 times the measured."}, "notes": ["BoltzTraP2 interpolated the bands from 150 irreducible k-points. The sums over the Fermi surface are at 300 K, without spin–orbit coupling. The plasma frequency is Drude's, unscreened. All electrons are taken to have one mean free path λ, which isn't calculated. Correlations that make electrons heavier are left out."], "values": {"plasma_frequency_eV": 3.17, "rms_fermi_velocity_1e5_m_per_s": 3.48, "resistivity_times_mean_free_path_1e-16_ohm_m2": 18.3, "lowest_plasma_frequency_eV": 2.47, "highest_plasma_frequency_eV": 4.22, "resistivity_times_mean_free_path_along_best_axis_1e-16_ohm_m2": 10.5, "resistivity_times_mean_free_path_along_worst_axis_1e-16_ohm_m2": 29.1}, "structure": {"cell": {"a": 7.142, "c": 3.42}, "sites": [["Zr", "3j", 0.0741, 0.3316, 0], ["Ni", "1b", 0, 0, 0.5], ["Rh", "1d", "1/3", "2/3", 0.5], ["Au", "1e", "2/3", "1/3", 0], ["Zn", "3k", 0.3865, 0.3243, 0.5]], "relaxed_in": "r²SCAN", "starting_structure": "a calculated one from the Open Quantum Materials Database"}, "ground_state": {"method": "r²SCAN", "program": "dft", "energy_above_hull_meV_per_atom": 8, "magnetic_order": "none"}, "notes_on_the_results": {"notes": ["The plasma frequency is 2.47 eV in the ab plane and 4.22 along c, with a root mean square of 3.17. On their own k-mesh, these sums have 0.53 states per eV and atom at the Fermi level.", "The resistivity times λ is 29.1 × 10⁻¹⁶ Ω m² in the ab plane and 10.5 along c, with a harmonic mean of 18.3."]}, "run_times": {"this_property": ["r²SCAN single point with band energies (9 atoms, 432 k-points, bands at 72 k-points): 23 s on 4 vCPUs (AMD EPYC).", "r²SCAN single point with band energies, 2 runs (9 atoms, 432 k-points): 13 s (bands at 150 k-points) and 21 s (bands at 320 k-points) on 16 vCPUs (AMD EPYC).", "BoltzTraP2, band interpolation and Boltzmann transport, 2 runs (9 atoms, 6 bands): 5 s (72 irreducible k-points) and 6 s (150 irreducible k-points) on 4 vCPUs (AMD EPYC).", "Together these used 11 vCPU-minutes."]}}